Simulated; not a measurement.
{"formula": "Ba8Au2Ga", "space_group": "Cm", "property": "Bader charges", "method": {"name": "r²SCAN, with Bader's analysis of the density", "program": "our DFT code", "known_error": "In our tests on over 100 crystals, our DFT code's and VASP's mean charges of an element differed by 0.01 e in the median, and by about 0.3 e at most, in perchlorates, where our DFT code's match a calculation with all the electrons."}, "notes": ["Sites are numbered by element in the order of the structure's list, and are given only where an element's atoms differ by 0.05 e or more.", "A Bader charge is not an oxidation state: in a salt it's usually smaller, and in an alloy it also counts how the atoms share the space.", "Our own script averages the atoms' charges, and gives any maximum of the density on a bond between two like atoms of a non-metal or metalloid to those atoms.", "The values leave out spin–orbit coupling.", "The remaining notes are on the crystal's structure and ground state.", "r²SCAN can give a metal moments that are too large, or that the real one lacks, and can choose the wrong order."], "caution": "Some of these results are doubtful; see the notes after them.", "structure": {"cell": {"a": 9.991, "b": 14.013, "c": 7.933, "beta": 106.61}, "sites": [["Ba", "2a", 0, 0, 0], ["Ba", "2a", 0.276, 0, 0.5781], ["Ba", "4b", 0.1307, 0.3126, 0.7577], ["Ba", "4b", 0.3429, 0.3631, 0.3919], ["Ba", "4b", 0.4239, 0.1468, 0.1361], ["Au", "4b", 0.1415, 0.1773, 0.2982], ["Ga", "2a", 0.6586, 0, 0.0354]], "relaxed_in": "r²SCAN", "starting_structure": "a calculated one from the Alexandria database"}, "values": {"mean_charges_e": null}, "ground_state": {"method": "r²SCAN", "program": "our DFT code", "energy_above_hull_meV_per_atom": 79, "magnetic_order": "ferrimagnetic"}, "notes_on_the_results": {"notes": ["A run for this analysis departs from the ground state's: a moment differs by 0.37 μB. So one of the two isn't converged, or they are in different states. For that reason its figures, which follow, don't count as the crystal's values.", "Bader charges, in e, as each element's mean: Ba +0.72, Au −1.83 and Ga −2.07.", "Where an element's atoms differ, their charges by site are: Ba1 +0.97, Ba2 +0.89, Ba3 +0.57, Ba4 +0.66 and Ba5 +0.71.", "The atoms' regions have mean volumes, in Å³, of: Ba 46.4, Au 52.4 and Ga 56.3."]}, "run_times": {"this_property": ["Our DFT code, r²SCAN single point with Bader charges, 2 runs (11 atoms, 200 k-points, spin-polarised): 12 to 13 min each on 16 vCPUs."]}}